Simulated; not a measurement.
{"formula": "Ce5Y3N8", "space_group": "R-3m", "property": "relaxed structure and formation energy", "method": {"name": "r²SCAN", "program": "dft", "known_error": "On compounds other than oxides and halides in our tests, it missed measured formation enthalpies by 0.06 eV per atom and volumes by 1.6% on average. Its competing phases and elements may have used any of our builds. Put on one zero, their energies agreed within 0.13 meV per atom in nine of ten, but about one magnetic run in fifty ended in another state."}, "notes": ["A learned potential took the relaxation's first steps, and DFT finished it. No distortion of lower symmetry was looked for, except any that an order of spins or orbitals brings, so the crystal may be unstable against one.", "The hull is built from a list of measured and predicted phases of these elements, in the same method. Most of those were relaxed by a learned potential and then loosely by DFT, which in a few left the potential's cell as it was.", "In our tests the cohesive energies of 22 transition metals missed by 0.4 eV per atom on average, and a compound carries its elements' errors in proportion.", "The states at the Fermi level are averaged over about 0.1 eV.", "A label such as Ce1 counts that element's sites, in the structure's order.", "The formation energy is relative to fcc Ce, hcp Y (ferromagnetic in r²SCAN, unlike the real metal; the moments lower that metal by about 40 meV per Y atom) and N₂ molecules.", "Our list of phases has no other structure of this formula, so none was compared.", "r²SCAN leaves the 4f electron of trivalent Ce at the Fermi level, which can make an insulator a metal. A partly filled 4f shell has several states in r²SCAN, and a calculation can end in one that is up to 0.1 eV per atom above the lowest.", "r²SCAN can give a metal moments that are too large, or that the real one lacks, and can choose the wrong order.", "The moment on Ce is the spin alone, without the orbital moment, which opposes the spin and is usually larger."], "caution": "Some of these results are doubtful; see the notes after them.", "structure": {"cell": {"a": 7.084, "c": 17.394}, "sites": [["Ce", "3a", 0, 0, 0], ["Ce", "3b", 0, 0, 0.5], ["Ce", "9d", 0.5, 0, 0.5], ["Y", "9e", 0.5, 0, 0], ["N", "6c", 0, 0, 0.2512], ["N", "18h", 0.1652, 0.8348, 0.585]], "relaxed_in": "r²SCAN", "before_relaxation": {"source": "a calculated one from the Alexandria database", "space_group": "R-3m", "cell": {"a": 7.069, "c": 17.331}, "sites": [["Ce", "3a", 0, 0, 0], ["Ce", "3b", 0, 0, 0.5], ["Ce", "9d", 0.5, 0, 0.5], ["Y", "9e", 0.5, 0, 0], ["N", "6c", 0, 0, 0.2497], ["N", "18h", 0.1661, 0.8339, 0.584]]}}, "values": {"formation_energy_eV_per_atom": -1.779, "energy_above_hull_meV_per_atom": 18, "cohesive_energy_eV_per_atom": 6.19, "band_gap_eV": 0.0, "states_at_fermi_level_per_eV_per_atom": 0.74, "unenhanced_sommerfeld_coefficient_mJ_per_K2_per_mol_of_atoms": 1.75, "density_g_per_cm3": 7.11, "volume_Å3_per_atom": 15.75, "magnetic_order": "antiferromagnetic", "kind_of_order_is_decided_in_this_method": false, "net_moment_μB_per_formula_unit": 0.0, "dimensions_of_bonding": 3, "is_polar": false, "nearest_neighbours_Å": {"Y–N": 2.48, "Ce–N": 2.5}, "neighbours": {"Ce1": "6 N at 2.50 Å, 6 Y at 3.54 Å and 6 Ce at 3.55 Å [CeN₆ octahedron]", "Ce2": "6 N at 2.51 Å, 6 Ce at 3.54 Å and 6 Y at 3.55 Å [CeN₆ octahedron]", "Ce3": "6 N (2 at 2.52 and 4 at 2.53 Å), 8 Ce (6 at 3.54 and 2 at 3.55 Å) and 4 Y at 3.55 Å [CeN₆ octahedron]", "Y": "6 N (4 at 2.48 and 2 at 2.49 Å), 4 Y at 3.54 Å and 8 Ce (2 at 3.54 and 6 at 3.55 Å) [YN₆ octahedron]", "N1": "3 Y at 2.49 Å and 3 Ce at 2.52 Å", "N2": "2 Y at 2.48 Å and 4 Ce (1 at 2.50, 1 at 2.51 and 2 at 2.53 Å)"}, "lowest_mixture_of_other_formulas": [{"formula": "CeN", "space_group": "Fm-3m", "share_of_atoms": 0.625, "formation_energy_eV_per_atom": -1.7, "structure_is_from": "the Materials Project"}, {"formula": "YN", "space_group": "Fm-3m", "share_of_atoms": 0.375, "formation_energy_eV_per_atom": -1.959, "structure_is_from": "the Materials Project"}], "energy_above_that_mixture_meV_per_atom": 18}, "notes_on_the_results": {"notes": ["Through their 6 N, Ce1 and Ce2 each share edges with 6 Ce and 6 Y, and corners with 6 Ce (Ce–N–Ce 178°). Through its 6 N, Ce3 shares edges with 8 Ce and 4 Y, and corners with 6 Y. Through its 6 N, Y shares edges with 8 Ce and 4 Y, and corners with 6 Ce.", "The relaxed crystal is itself among the listed phases, one from Alexandria.", "The magnetic order is undecided, since the lowest states are too close to rank with confidence."]}, "run_times": {"relaxation_and_ground_state": ["The learned potential PET-MAD, first guess at the structure, which DFT may not use (16 atoms): 14 s on 4 vCPUs (AMD EPYC).", "r²SCAN single point, 10 runs (16 atoms): from 10 s to 33 s (both of those: 5×5×5 k-mesh, spin-polarised, light settings) on 4 vCPUs, summing to 3.5 min.", "r²SCAN single point, 16 runs (spin-polarised): from 6 s (16 atoms, 5×5×5 k-mesh, light settings) to 81 s (32 atoms, 64 k-points, light settings) on 16 vCPUs, summing to 5.0 min.", "r²SCAN relaxation (16 atoms, 196 k-points, spin-polarised, 5 steps): 13 s on 16 vCPUs (AMD EPYC).", "r²SCAN single point with band energies (32 atoms, 196 k-points, bands at 68 k-points, spin-polarised): 81 s on 16 vCPUs (AMD EPYC).", "Together these used 2.0 vCPU-hours."]}}